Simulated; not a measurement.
{"material": "amorphous Mg₂Sc₂O₅ on monolayer WS₂", "family": "amorphous insulators on monolayer channels", "design": {"channel": "WS2", "host": "Mg", "guest": "Sc", "share": 0.5, "nitrogen": 0}, "what": "one cell of amorphous Mg₂Sc₂O₅", "formula": "Mg26Sc26O65", "method": "Quenched from the melt with the learned potential PET-MAD, which also gave the vibrations, and relaxed with its cell in r²SCAN (our DFT code). The gap with vibrations is from one snapshot, so its difference from the gap at rest is noisy. A gap is at Γ. It passes over one filled level for every 20 anions, and up to as many empty ones that are spread over fewer than ten atoms. The optical permittivity is from r²SCAN in VASP.", "check_against_measurements": {"summary": "This method failed its check, against 20 barriers for holes by photoemission on MoS₂ and WS₂ of one or more layers. A change of insulator was 1.31 eV off (root mean square), where 0.5 was allowed and predicting no change gives 1.28. The values were 1.0 eV off, and the worst, one each of TiO₂ and ZnO, 2.5 eV. Three changes of channel on silica were 0.95 eV off, against 0.57. Six conduction edges by internal photoemission were from 0.4 eV too low to 1.4 eV too high. These figures are from before hydrogen was tethered to the anions in the melt. The channel's gap, which the barrier for electrons subtracts, is unchecked, as are the density, the permittivity and the bonds.", "properties": {}}, "caveats": ["By our own rule, a cell is partly crystallised if its cations' strongest Bragg peak is over half a perfect crystal's. Glassy ones have 0.15 to 0.4 of it, and some lie between.", "The hybrid's gaps of these glasses can miss those of real films by about 2 eV either way. Silica's is 9.9 eV against a measured 8.9 (Afanas'ev and Stesmans, 2000)."], "quench_ps": 13.8, "partly_crystallised": false, "density_g_cm3": 3.212, "optical_permittivity_zz": 3.516, "gap_ev": {"r2scan": 3.827, "hse06": 4.829, "dielectric_dependent_pbe0": 5.879, "dielectric_dependent_pbe0_with_vibrations": 5.507}, "cations": {"Mg": {"anions_around": 4.615, "median_bond_angstrom": 2.022}, "Sc": {"anions_around": 5.5, "median_bond_angstrom": 2.079}}, "largest_force_left_ev_angstrom": 0.018, "structure_from_learned_potential": {"lattice_angstrom": [[11.38, 0.0, 0.0], [0.0, 11.38, 0.0], [0.0, 0.0, 11.38]], "sites_fractional": [["O", 0.7192, 0.2307, 0.8031], ["O", 0.5338, 0.0404, 0.9065], ["O", 0.8562, 0.1676, 0.5606], ["Sc", 0.8135, 0.3792, 0.8392], ["Mg", 0.9913, 0.9691, 0.3069], ["O", 0.8562, 0.4017, 0.6678], ["O", 0.8471, 0.7155, 0.8334], ["Mg", 0.7021, 0.4964, 0.6292], ["Sc", 0.8759, 0.1595, 0.1058], ["Mg", 0.3976, 0.9536, 0.9865], ["O", 0.2209, 0.1885, 0.8272], ["Mg", 0.5696, 0.9285, 0.7684], ["Mg", 0.3898, 0.4, 0.2152], ["O", 0.2494, 0.9328, 0.4422], ["Mg", 0.8992, 0.5068, 0.0858], ["O", 0.9465, 0.4874, 0.915], ["Mg", 0.1666, 0.8369, 0.0165], ["Sc", 0.5665, 0.575, 0.1555], ["Mg", 0.8501, 0.1134, 0.8182], ["Mg", 0.1301, 0.7915, 0.6978], ["O", 0.152, 0.6813, 0.3071], ["O", 0.1961, 0.6669, 0.9603], ["O", 0.7346, 0.5188, 0.1519], ["O", 0.9924, 0.8216, 0.5919], ["Mg", 0.4501, 0.8824, 0.2498], ["Sc", 0.1448, 0.2876, 0.2125], ["O", 0.0251, 0.0494, 0.4505], ["O", 0.2307, 0.9966, 0.9903], ["O", 0.7015, 0.8504, 0.9921], ["O", 0.0655, 0.5354, 0.4982], ["O", 0.9992, 0.0731, 0.7239], ["Mg", 0.2549, 0.2378, 0.6697], ["O", 0.4952, 0.5868, 0.5932], ["Sc", 0.4479, 0.7246, 0.6919], ["Sc", 0.1915, 0.1059, 0.4446], ["O", 0.3597, 0.5587, 0.1198], ["Sc", 0.7303, 0.8401, 0.358], ["Sc", 0.0432, 0.3365, 0.9572], ["O", 0.5536, 0.6372, 0.9931], ["O", 0.6578, 0.686, 0.3089], ["O", 0.043, 0.8497, 0.8902], ["O", 0.835, 0.047, 0.9782], ["O", 0.2139, 0.9393, 0.7256], ["O", 0.7384, 0.3434, 0.3125], ["Sc", 0.7679, 0.5237, 0.3272], ["Mg", 0.4534, 0.4326, 0.6693], ["Sc", 0.8631, 0.8789, 0.9143], ["O", 0.1966, 0.4202, 0.9041], ["O", 0.4051, 0.7352, 0.3459], ["O", 0.3235, 0.1238, 0.5625], ["O", 0.4872, 0.8805, 0.6048], ["Sc", 0.3842, 0.696, 0.9667], ["Sc", 0.328, 0.952, 0.5982], ["Mg", 0.3033, 0.6837, 0.2196], ["Sc", 0.0736, 0.4948, 0.3203], ["O", 0.2192, 0.128, 0.2638], ["Sc", 0.6472, 0.0112, 0.0334], ["O", 0.5042, 0.4904, 0.3091], ["Sc", 0.5301, 0.4711, 0.9079], ["O", 0.5935, 0.0787, 0.6743], ["O", 0.6327, 0.1623, 0.4486], ["Mg", 0.3792, 0.159, 0.1858], ["Mg", 0.3119, 0.2881, 0.9279], ["O", 0.9475, 0.6788, 0.066], ["Mg", 0.5531, 0.1819, 0.8111], ["O", 0.7522, 0.8923, 0.5226], ["O", 0.3, 0.2925, 0.1023], ["O", 0.492, 0.2544, 0.2737], ["O", 0.2808, 0.7393, 0.6144], ["O", 0.5923, 0.9437, 0.3386], ["O", 0.4549, 0.3259, 0.8311], ["O", 0.0145, 0.3251, 0.3295], ["Sc", 0.6855, 0.333, 0.1434], ["O", 0.5848, 0.3484, 0.5979], ["Mg", 0.9652, 0.5287, 0.6443], ["Mg", 0.6014, 0.1119, 0.2843], ["Mg", 0.1464, 0.051, 0.1243], ["Sc", 0.5865, 0.3371, 0.4096], ["O", 0.0824, 0.6193, 0.7381], ["O", 0.1223, 0.2559, 0.559], ["Mg", 0.9105, 0.2002, 0.395], ["Sc", 0.1367, 0.0374, 0.8354], ["O", 0.8107, 0.9436, 0.7561], ["Mg", 0.2597, 0.7612, 0.4417], ["O", 0.689, 0.1532, 0.1364], ["Mg", 0.1891, 0.403, 0.5035], ["O", 0.3488, 0.81, 0.1057], ["O", 0.0562, 0.1937, 0.0774], ["O", 0.2369, 0.408, 0.3283], ["Mg", 0.5967, 0.9943, 0.5193], ["Sc", 0.9671, 0.6964, 0.4717], ["O", 0.4761, 0.02, 0.1415], ["Mg", 0.9805, 0.2446, 0.6581], ["O", 0.6683, 0.5053, 0.4628], ["O", 0.9542, 0.2613, 0.8347], ["Sc", 0.6924, 0.2085, 0.6137], ["O", 0.2836, 0.4154, 0.6482], ["O", 0.9099, 0.8213, 0.3394], ["Sc", 0.0055, 0.6592, 0.8981], ["O", 0.0741, 0.899, 0.1659], ["Sc", 0.9247, 0.9942, 0.5888], ["O", 0.0745, 0.4486, 0.1291], ["Sc", 0.5287, 0.6192, 0.4244], ["O", 0.5441, 0.4109, 0.0727], ["Mg", 0.6815, 0.697, 0.8949], ["O", 0.4235, 0.8249, 0.858], ["Sc", 0.006, 0.7397, 0.2121], ["Mg", 0.211, 0.5142, 0.047], ["O", 0.3993, 0.5743, 0.8188], ["O", 0.84, 0.3297, 0.0494], ["O", 0.6741, 0.4998, 0.8157], ["Sc", 0.7879, 0.7828, 0.6716], ["O", 0.8406, 0.6351, 0.5741], ["O", 0.6291, 0.7589, 0.7411], ["O", 0.927, 0.5941, 0.3068], ["O", 0.8872, 0.0914, 0.2612], ["Sc", 0.2319, 0.5317, 0.7727]]}, "structure_after_r2scan": {"lattice_angstrom": [[11.201, 0.007, 0.274], [0.007, 11.474, -0.071], [0.274, -0.071, 11.434]], "sites_fractional": [["O", 0.719, 0.2385, 0.815], ["O", 0.537, 0.0315, 0.9066], ["O", 0.8681, 0.1684, 0.5628], ["Sc", 0.811, 0.3883, 0.834], ["Mg", 0.9772, 0.9776, 0.3106], ["O", 0.8385, 0.4039, 0.6605], ["O", 0.8454, 0.7155, 0.8321], ["Mg", 0.6903, 0.5114, 0.6265], ["Sc", 0.8708, 0.1517, 0.1126], ["Mg", 0.3899, 0.9395, 0.9853], ["O", 0.236, 0.1792, 0.8107], ["Mg", 0.6051, 0.9421, 0.7588], ["Mg", 0.3895, 0.3978, 0.2119], ["O", 0.2991, 0.9345, 0.4137], ["Mg", 0.9039, 0.5188, 0.0933], ["O", 0.9372, 0.4892, 0.9219], ["Mg", 0.1547, 0.8338, 0.0071], ["Sc", 0.5588, 0.5783, 0.1563], ["Mg", 0.8499, 0.1197, 0.8245], ["Mg", 0.1314, 0.7896, 0.6958], ["O", 0.1453, 0.6987, 0.3223], ["O", 0.1903, 0.6427, 0.9357], ["O", 0.7319, 0.5238, 0.1497], ["O", 0.9887, 0.8143, 0.5953], ["Mg", 0.4386, 0.9047, 0.2942], ["Sc", 0.1455, 0.2793, 0.2115], ["O", 0.0462, 0.0218, 0.4539], ["O", 0.2242, 0.9929, 0.9782], ["O", 0.7037, 0.8473, 0.9992], ["O", 0.0626, 0.5282, 0.4931], ["O", 0.997, 0.0695, 0.7281], ["Mg", 0.277, 0.2357, 0.6572], ["O", 0.5089, 0.5957, 0.6004], ["Sc", 0.4542, 0.7378, 0.6967], ["Sc", 0.2025, 0.1017, 0.4396], ["O", 0.3465, 0.5547, 0.1205], ["Sc", 0.7275, 0.8452, 0.3737], ["Sc", 0.0252, 0.3325, 0.966], ["O", 0.5437, 0.638, 0.9965], ["O", 0.6611, 0.6903, 0.3258], ["O", 0.0461, 0.8403, 0.8753], ["O", 0.8435, 0.0455, 0.9798], ["O", 0.2079, 0.9431, 0.7008], ["O", 0.7428, 0.3455, 0.3061], ["Sc", 0.763, 0.5318, 0.3232], ["Mg", 0.4519, 0.4464, 0.6783], ["Sc", 0.8632, 0.8809, 0.9118], ["O", 0.1888, 0.4034, 0.9109], ["O", 0.4106, 0.7296, 0.3322], ["O", 0.3441, 0.1192, 0.5479], ["O", 0.5031, 0.8937, 0.6133], ["Sc", 0.3706, 0.6856, 0.9622], ["Sc", 0.3414, 0.9504, 0.5866], ["Mg", 0.2956, 0.6881, 0.2166], ["Sc", 0.0624, 0.4778, 0.3209], ["O", 0.2204, 0.1241, 0.2609], ["Sc", 0.6346, 0.0037, 0.0414], ["O", 0.5017, 0.4896, 0.31], ["Sc", 0.5241, 0.4682, 0.9131], ["O", 0.606, 0.0974, 0.6771], ["O", 0.664, 0.1819, 0.453], ["Mg", 0.3922, 0.1538, 0.1893], ["Mg", 0.3058, 0.2757, 0.9279], ["O", 0.9697, 0.6817, 0.0666], ["Mg", 0.5529, 0.1809, 0.8214], ["O", 0.7571, 0.9034, 0.5331], ["O", 0.308, 0.2804, 0.1032], ["O", 0.5016, 0.2496, 0.2798], ["O", 0.2921, 0.7515, 0.601], ["O", 0.5964, 0.9608, 0.3522], ["O", 0.455, 0.3232, 0.8412], ["O", 0.0037, 0.3146, 0.33], ["Sc", 0.6834, 0.3351, 0.1426], ["O", 0.5781, 0.3544, 0.6011], ["Mg", 0.9576, 0.5255, 0.6356], ["Mg", 0.6378, 0.1208, 0.2952], ["Mg", 0.1509, 0.0474, 0.121], ["Sc", 0.5847, 0.3413, 0.4151], ["O", 0.0799, 0.6077, 0.7291], ["O", 0.1412, 0.2475, 0.5502], ["Mg", 0.8599, 0.2236, 0.3921], ["Sc", 0.1427, 0.0363, 0.8256], ["O", 0.7991, 0.9451, 0.7627], ["Mg", 0.2639, 0.7674, 0.4353], ["O", 0.6816, 0.154, 0.1289], ["Mg", 0.1944, 0.403, 0.5017], ["O", 0.3064, 0.7984, 0.0889], ["O", 0.0542, 0.188, 0.0814], ["O", 0.232, 0.402, 0.3236], ["Mg", 0.606, 0.0187, 0.5254], ["Sc", 0.9755, 0.6955, 0.4665], ["O", 0.4664, 0.9992, 0.1422], ["Mg", 0.9997, 0.2303, 0.6547], ["O", 0.6636, 0.5014, 0.4595], ["O", 0.958, 0.2712, 0.8241], ["Sc", 0.7057, 0.2331, 0.6255], ["O", 0.2858, 0.415, 0.6457], ["O", 0.9058, 0.8224, 0.3457], ["Sc", 0.0022, 0.6551, 0.8905], ["O", 0.0572, 0.9091, 0.1629], ["Sc", 0.9275, 0.9941, 0.5886], ["O", 0.0679, 0.4414, 0.134], ["Sc", 0.5235, 0.6188, 0.4268], ["O", 0.5411, 0.4143, 0.079], ["Mg", 0.676, 0.6979, 0.8961], ["O", 0.4048, 0.8148, 0.857], ["Sc", 0.0086, 0.7473, 0.2162], ["Mg", 0.2013, 0.5085, 0.0459], ["O", 0.3984, 0.5629, 0.8169], ["O", 0.8453, 0.3202, 0.0532], ["O", 0.6696, 0.5059, 0.8184], ["Sc", 0.7964, 0.7809, 0.6716], ["O", 0.8364, 0.6351, 0.5681], ["O", 0.631, 0.7628, 0.7453], ["O", 0.928, 0.5939, 0.3011], ["O", 0.8536, 0.0889, 0.2772], ["Sc", 0.2238, 0.5207, 0.7846]]}, "run_times": ["r²SCAN and HSE06 on the channel in our DFT code, 2 runs (3 to 12 atoms): 22 to 28 s each on 16 vCPUs (AMD EPYC, Intel Xeon).", "melt, quench and vibrations of the glass with PET-MAD, 6 runs (117 atoms): 1,901 to 2,045 s each on 4 vCPUs (AMD EPYC).", "r²SCAN relaxation of the glass in our DFT code, 6 runs (117 atoms): 92 to 457 s each on 16 vCPUs (AMD EPYC, Intel Xeon).", "levels of the glass in our DFT code, once with HSE06 and twice with dielectric-dependent PBE0, 6 runs (117 atoms): 309 to 605 s each on 16 vCPUs (AMD EPYC, Intel Xeon).", "melt and quench of the film with PET-MAD, 16 runs (138 atoms): 1,009 to 2,768 s each on 4 vCPUs (AMD EPYC, Intel Xeon).", "relaxation of the sheet on the film with PET-MAD and D3, 16 runs (174 atoms): 418 to 771 s each on 4 vCPUs (AMD EPYC).", "r²SCAN+rVV10 relaxation of the stack in our DFT code, 16 runs (174 atoms): 67 to 212 s each on 16 vCPUs (AMD EPYC, Intel Xeon)."]}